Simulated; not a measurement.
{"material": "amorphous Hf₇₉Ti₁₂Zr₉ oxide", "family": "amorphous high-κ oxides", "design": {"base": "Hf", "second": "Zr", "second_percent": 9, "third": "Ti", "third_percent": 12, "fourth": null, "fourth_percent": 0, "nitrogen": 0}, "nominal_atomic_percent": {"Hf": 26.33, "O": 66.67, "Ti": 4.0, "Zr": 3.0}, "method": "One cell of this glass, which learned potentials quenched from the melt and DFT then relaxed. One cell's values scatter about the glass's. Springs kept the hot anions from pairing. So fast a quench leaves more disorder than a real glass has, and the composition may really crystallise or unmix. VASP then calculated the cells in r²SCAN+rVV10 at one k-point, without spin. A cell counts as relaxed if no force is over 0.15 eV/Å. A learned potential proposes how the ions follow a strain or a field, and directions in which it slides are pinned. That can leave one cell's modulus a fifth too high. The moduli are Voigt's averages, an upper bound. Neighbours are counted within 1.32 times the cation's usual distance to its three nearest anions, and their means are over the cations. The mean bond length averages each kind of bond's median. The formation energy is from the elements' crystals and molecules, whose runs had their own cutoff and k-meshes, with no correction. The electrons' responses are plain r²SCAN's. The spectrum is of independent electrons on a finer mesh, with the empty bands raised by HSE06's shift. Tauc's line is fitted where α is 30,000 to 200,000 per cm, and no gap is given where it ends well below the cells' lowest transitions. The index is at 633 nm, from ε∞ in a finite field, with that spectrum's dispersion.", "check_against_measurements": {"summary": "Against measurements on dense films and bulk glasses of oxides and oxynitrides, this method's mean error, and its root-mean-square error in a change, were: density 1% low and 5% (45 cases); Young's modulus 18% low and 21% (29 cases); index 1% high and 3% (34 cases); dielectric constant κ 3% low and 37% (76 cases); Tauc gap 13% low and 23% (31 cases, and 1 with no value). Over amorphous materials of all sorts, they were 1% high and 2% for 50 bond lengths, and 1% high and 13% for 53 coordination numbers. No formation energy or thermal conductivity was compared.", "properties": {"density": {"bar": "met", "least_change_taken_as_resolved": "12%"}, "Young's modulus": {"bar": "missed, with an error in a change of 21% (23% among films), against a bar of 11% and 64% for predicting no change", "least_change_taken_as_resolved": "26%"}, "refractive index": {"bar": "missed, with an error in a change of 4.1% among films, against a bar of 3.5% and 19% for predicting no change", "least_change_taken_as_resolved": "7%"}, "dielectric constant κ": {"bar": "missed, with an error in a change of 37% (45% among films), against a bar of 15% and 90% for predicting no change", "least_change_taken_as_resolved": "57%"}, "Tauc gap": {"bar": "missed, with an error in a change of 23%, against a bar of 9% and 39% for predicting no change", "least_change_taken_as_resolved": "26%"}, "mean bond length": {"bar": "missed, with an error in a change of 2.7% among films, against a bar of 2% and 22% for predicting no change", "least_change_taken_as_resolved": "4%"}, "mean coordination number": {"bar": "missed, with an error in a change of 13% (15% among films), against a bar of 10% and 69% for predicting no change", "least_change_taken_as_resolved": "17%"}}}, "atoms_in_the_cell": {"Hf": 27, "O": 68, "Ti": 4, "Zr": 3}, "density_g_per_cm3": 8.615, "youngs_modulus_gpa": 152.361, "mean_coordination": 6.382, "mean_bond_length_angstrom": 2.096, "formation_energy_ev_per_atom": -3.681, "bulk_modulus_gpa": 130.107, "shear_modulus_gpa": 58.384, "failures": [], "structure_from_the_learned_potential": {"cubic_cell_side_angstrom": 10.752, "positions_angstrom": {"Hf": [[7.428, 3.386, 8.28], [5.208, 6.232, 6.591], [7.568, 7.337, 3.171], [2.102, 6.546, 7.72], [8.401, 2.008, 0.145], [9.938, 1.494, 6.804], [5.876, 5.665, 0.174], [7.782, 4.455, 5.181], [5.106, 3.603, 3.621], [1.213, 9.485, 2.828], [2.792, 1.521, 5.271], [10.416, 7.441, 5.85], [0.379, 4.289, 5.236], [9.517, 8.325, 0.634], [4.816, 2.791, 0.41], [2.434, 6.549, 3.87], [6.92, 1.294, 5.522], [9.694, 4.859, 2.325], [0.022, 3.818, 9.929], [1.079, 0.576, 10.09], [7.467, 8.93, 6.069], [3.112, 3.519, 8.764], [3.796, 0.249, 1.911], [2.04, 3.66, 2.252], [1.447, 6.611, 0.18], [8.815, 10.211, 8.946], [7.045, 10.633, 2.107]], "O": [[10.192, 6.729, 10.268], [7.855, 5.365, 3.325], [3.605, 5.077, 7.369], [2.842, 10.711, 3.724], [0.84, 5.242, 3.282], [6.951, 2.875, 4.185], [1.914, 0.194, 1.154], [8.252, 2.819, 6.437], [10.749, 6.474, 7.698], [3.432, 4.808, 3.443], [3.739, 2.32, 2.385], [6.757, 2.904, 10.165], [2.986, 6.523, 1.492], [5.9, 6.962, 1.919], [10.376, 10.56, 2.876], [0.832, 8.035, 4.171], [7.918, 8.869, 1.838], [4.775, 1.874, 4.829], [3.206, 2.179, 7.129], [4.731, 4.46, 9.805], [1.388, 2.446, 9.147], [2.146, 7.714, 9.462], [10.419, 1.914, 10.713], [1.68, 5.098, 9.234], [7.217, 10.669, 4.06], [0.788, 8.221, 1.312], [6.097, 1.92, 7.42], [0.975, 0.587, 5.907], [2.561, 10.372, 8.812], [6.707, 7.472, 7.182], [1.845, 3.039, 4.475], [9.489, 5.613, 5.608], [9.247, 4.382, 8.744], [3.164, 8.333, 3.076], [5.751, 10.249, 6.082], [3.848, 9.393, 0.528], [6.86, 4.904, 7.088], [1.486, 5.978, 5.692], [9.059, 3.924, 0.711], [8.152, 10.727, 6.954], [0.227, 3.153, 6.798], [9.578, 3.606, 4.018], [10.74, 0.066, 8.153], [7.363, 5.801, 9.763], [5.712, 5.087, 4.907], [2.85, 3.415, 0.375], [3.988, 7.598, 7.786], [1.334, 8.424, 6.806], [0.693, 4.783, 0.897], [10.357, 9.926, 10.387], [5.182, 9.648, 2.704], [8.331, 8.37, 9.707], [8.762, 8.082, 4.71], [4.779, 7.288, 10.427], [0.432, 2.496, 2.41], [9.165, 8.39, 7.267], [4.174, 1.822, 9.483], [6.189, 8.054, 4.598], [9.331, 6.833, 2.06], [8.744, 1.699, 8.76], [5.57, 1.022, 1.223], [9.307, 1.175, 4.937], [5.677, 4.155, 1.688], [8.325, 1.538, 2.139], [3.329, 10.351, 6.286], [7.853, 0.067, 10.703], [3.835, 7.253, 5.254], [5.234, 9.822, 8.884]], "Ti": [[4.33, 7.921, 1.53], [9.835, 1.548, 3.236], [3.985, 8.628, 9.338], [1.616, 10.124, 7.18]], "Zr": [[4.455, 9.174, 4.724], [8.879, 6.637, 8.625], [4.589, 0.635, 7.813]]}}, "structure_relaxed_by_dft": {"cubic_cell_side_angstrom": 10.709, "positions_angstrom": {"Hf": [[7.377, 3.389, 8.267], [5.211, 6.229, 6.557], [7.543, 7.286, 3.164], [2.1, 6.528, 7.672], [8.37, 1.996, 0.166], [9.891, 1.499, 6.8], [5.852, 5.625, 0.175], [7.756, 4.431, 5.171], [5.089, 3.595, 3.602], [1.203, 9.456, 2.807], [2.764, 1.518, 5.252], [10.383, 7.422, 5.811], [0.38, 4.275, 5.219], [9.469, 8.269, 0.612], [4.803, 2.759, 0.404], [2.419, 6.529, 3.831], [6.887, 1.29, 5.507], [9.661, 4.813, 2.309], [0.01, 3.81, 9.86], [1.07, 0.575, 10.058], [7.464, 8.919, 6.02], [3.099, 3.515, 8.726], [3.787, 0.243, 1.924], [2.035, 3.664, 2.226], [1.425, 6.584, 0.166], [8.768, 10.17, 8.918], [7.031, 10.572, 2.116]], "O": [[10.146, 6.685, 10.204], [7.83, 5.321, 3.311], [3.606, 5.07, 7.326], [2.811, 10.672, 3.724], [0.823, 5.227, 3.267], [6.926, 2.855, 4.172], [1.912, 0.174, 1.153], [8.218, 2.81, 6.431], [0.001, 6.462, 7.659], [3.413, 4.781, 3.439], [3.723, 2.31, 2.36], [6.725, 2.886, 10.146], [2.951, 6.48, 1.511], [5.88, 6.929, 1.91], [10.318, 10.531, 2.847], [0.825, 8.004, 4.144], [7.89, 8.813, 1.84], [4.747, 1.849, 4.795], [3.198, 2.178, 7.096], [4.735, 4.43, 9.733], [1.384, 2.43, 9.106], [2.149, 7.689, 9.414], [10.378, 1.904, 10.668], [1.666, 5.08, 9.175], [7.219, 10.565, 4.091], [0.766, 8.176, 1.308], [6.061, 1.928, 7.394], [0.961, 0.597, 5.894], [2.562, 10.328, 8.788], [6.754, 7.435, 7.166], [1.817, 3.02, 4.427], [9.44, 5.598, 5.588], [9.202, 4.379, 8.672], [3.143, 8.318, 3.049], [5.723, 10.207, 6.083], [3.854, 9.359, 0.527], [6.825, 4.897, 7.06], [1.478, 5.956, 5.665], [9.02, 3.913, 0.677], [8.118, 0.005, 6.931], [0.236, 3.154, 6.79], [9.535, 3.585, 4.022], [10.699, 0.07, 8.137], [7.327, 5.76, 9.706], [5.697, 5.079, 4.875], [2.852, 3.43, 0.349], [4.006, 7.585, 7.743], [1.342, 8.393, 6.762], [0.688, 4.76, 0.883], [10.309, 9.885, 10.353], [5.173, 9.604, 2.71], [8.28, 8.334, 9.652], [8.744, 8.056, 4.664], [4.74, 7.235, 10.392], [0.4, 2.524, 2.374], [9.157, 8.403, 7.21], [4.147, 1.797, 9.457], [6.159, 7.988, 4.614], [9.278, 6.772, 2.028], [8.696, 1.703, 8.75], [5.565, 1.011, 1.243], [9.272, 1.172, 4.93], [5.656, 4.141, 1.681], [8.275, 1.536, 2.16], [3.308, 10.316, 6.264], [7.827, 0.048, 10.697], [3.797, 7.226, 5.229], [5.24, 9.784, 8.872]], "Ti": [[4.313, 7.885, 1.528], [9.792, 1.559, 3.239], [3.977, 8.594, 9.309], [1.602, 10.087, 7.167]], "Zr": [[4.429, 9.135, 4.728], [8.809, 6.615, 8.538], [4.571, 0.621, 7.79]]}}, "run_times": ["melt and quench on the learned potential PET-MAD-S 1.6 (with VASP's single points, to correct its pressure), 6 runs (99 to 102 atoms): 3,464 to 5,267 s each on 4 vCPUs (AMD EPYC, Intel Xeon).", "r²SCAN+rVV10 relaxation in VASP, 6 runs (99 to 102 atoms): 339 to 4,002 s each on 16 vCPUs (AMD EPYC, Intel Xeon).", "r²SCAN response to a field in VASP, 4 runs (99 atoms): 981 to 1,958 s each on 16 vCPUs (AMD EPYC, Intel Xeon).", "r²SCAN+rVV10 force constants in VASP, 4 runs (99 atoms): 556 to 993 s each on 16 vCPUs (AMD EPYC, Intel Xeon).", "r²SCAN+rVV10 elastic constants in VASP, 5 runs (99 to 102 atoms): 980 to 2,134 s each on 16 vCPUs (AMD EPYC, Intel Xeon).", "HSE06 levels in VASP, 4 runs (99 atoms): 174 to 336 s each on 16 vCPUs (AMD EPYC).", "r²SCAN optical spectrum in VASP, 4 runs (99 atoms): 837 to 1,079 s each on 16 vCPUs (AMD EPYC).", "r²SCAN+rVV10 elastic constants in VASP, with no result: 1,467 s on 16 vCPUs (AMD EPYC)."]}